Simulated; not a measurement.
{"formula": "BaZn2(PO4)2", "space_group": "R-3", "property": "electric field gradients and quadrupole couplings", "method": {"name": "r²SCAN", "program": "dft", "known_error": "In our tests on 74 crystals, 83 quadrupole couplings of various elements lay typically 10% from the measured ones, and within 25% four times in five, though small ones can be far off."}, "notes": ["The gradients are for atoms at rest. Vzz is the tensor's principal value of largest size. A coupling is the size of eQVzz/h, for the isotope's tabulated quadrupole moment Q (Stone, IAEA, INDC(NDS)-0833, 2021). A site's number counts its element's sites in the structure's order.", "The remaining notes are on the crystal's structure and ground state.", "The gap in r²SCAN is typically 20 to 30% too narrow, by our tests."], "structure": {"cell": {"a": 4.861, "c": 23.201}, "sites": [["Ba", "3a", 0, 0, 0], ["Zn", "6c", 0, 0, 0.172], ["P", "6c", 0, 0, 0.4255], ["O", "6c", 0, 0, 0.3603], ["O", "18f", 0.013, 0.3093, 0.5525]], "relaxed_in": "r²SCAN", "starting_structure": "a calculated one from the Open Quantum Materials Database"}, "values": {"sites": {"Ba": {"Vzz_1e21_V_per_m2": 10.5, "asymmetry": 0.0, "isotope": "137Ba", "quadrupole_coupling_size_MHz": 59.8, "highest_NQR_line_MHz": 29.9}, "Zn": {"Vzz_1e21_V_per_m2": -1.02, "asymmetry": 0.0, "Vzz_axis": "along c", "isotope": "67Zn", "quadrupole_coupling_size_MHz": 3.02, "highest_NQR_line_MHz": 0.906}, "P": {"Vzz_1e21_V_per_m2": -2.75, "asymmetry": 0.0}, "O1": {"Vzz_1e21_V_per_m2": 7.55, "asymmetry": 0.0, "isotope": "17O", "quadrupole_coupling_size_MHz": 4.67, "highest_NQR_line_MHz": 1.4}, "O2": {"Vzz_1e21_V_per_m2": 9.74, "asymmetry": 0.31, "isotope": "17O", "quadrupole_coupling_size_MHz": 6.03, "highest_NQR_line_MHz": 1.78}}}, "ground_state": {"method": "r²SCAN", "program": "dft", "energy_above_hull_meV_per_atom": 25, "magnetic_order": "none"}, "notes_on_the_results": {"notes": ["The remaining notes are on the crystal's structure and ground state.", "The crystal lies 25 meV per atom above another structure of this formula, a measured one (COD 8104456) in space group P2_1/c."]}, "run_times": {"this_property": ["r²SCAN single point with electric field gradients (13 atoms, 256 k-points): 12 s on 4 vCPUs (AMD EPYC)."]}}